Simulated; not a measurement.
{"formula": "ScPt2Au", "space_group": "P4/mmm", "property": "orbital make-up of the electronic states", "method": {"name": "r²SCAN, with Löwdin's projections of the states", "program": "our DFT code", "known_error": "In our tests on 61 crystals, our DFT code and VASP agreed within 0.05 eV on a centre and 1 point on a share nine times in ten, but another choice of orbitals often changes a share by 10 to 60% of itself, and typically moves a centre by 0.1 eV, or by 0.3 for an early metal's d and 0.7 for a metal's p."}, "notes": ["Our DFT code projects the states on free atoms' orbitals, made orthogonal by Löwdin's method, and our own script averages over energy, so counts and shares are approximate.", "A shell's centre is the mean energy of the middle 80% of its filled states, over all its element's atoms, and its marks are the means around their 10% and 90% points. Its count includes its share of the bonds, so a formally empty shell has one too.", "Energies are from the Fermi level, and states are counted down to −12 eV, or −17 for Sc 3d. A shell may have gaps between its marks, so its centre is a mean and needn't be a level. Weight in a distant band can pull a mark far out, and the centre too.", "Densities of states are of both spins, and are converged to about 5%, except beside narrow peaks and in dips. Those at the Fermi level are averaged over about 0.1 eV, so beside a steep edge they take in its tail.", "The d shell of Sc is wide enough to take in part of the neighbours' states, so its weight in the filled states and at the Fermi level can be too high.", "These states are calculated without spin–orbit coupling, which would split Au 5d and Pt 5d."], "caution": "Some of these results are doubtful; see the notes after them.", "values": {"filled_shells": {"Sc 3d": {"electrons_per_atom": 1.8, "centre_eV": -3.99, "lower_mark_eV": -6.9, "upper_mark_eV": -1.5}, "Pt 5d": {"electrons_per_atom": 9.1, "centre_eV": -3.94, "lower_mark_eV": -6.4, "upper_mark_eV": -2.0}, "Au 5d": {"electrons_per_atom": 9.6, "centre_eV": -5.74, "lower_mark_eV": -7.0, "upper_mark_eV": -3.1}}, "states_at_the_fermi_level_per_eV_per_atom": 0.078, "mean_states_per_eV_per_atom_in_ranges_from_the_fermi_level": {"−1.5 to 0 eV": 0.23, "−0.3 to 0 eV": 0.057, "0 to 0.3 eV": 0.22, "0 to 1.5 eV": 0.98}, "shares_at_the_fermi_level_percent": {"Pt 5d": 17, "Sc 3d": 13, "Au 5d": 6, "the rest": 65}, "states_at_the_fermi_level_per_eV_per_atom_of_its_element": {"Sc 3d": 0.04, "Pt 5d": 0.027, "Au 5d": 0.018}}, "structure": {"cell": {"a": 4.083, "c": 3.912}, "sites": [["Sc", "1a", 0, 0, 0], ["Pt", "2e", 0, 0.5, 0.5], ["Au", "1c", 0.5, 0.5, 0]], "relaxed_in": "r²SCAN", "starting_structure": "a calculated one from the Alexandria database"}, "ground_state": {"method": "r²SCAN", "program": "our DFT code", "energy_above_hull_meV_per_atom": 6, "magnetic_order": "none"}, "notes_on_the_results": {"notes": ["Within 1.5 eV of the Fermi level the density of states, per eV and atom and averaged over about 0.1 eV, is highest (1.82) at +1.30 eV. Within 1.5 eV of the Fermi level it is lowest (0.046) at −0.35 eV.", "The rest of the states lies in shells that aren't named, such as most elements' outer s, or in no orbital, as between the atoms. At the Fermi level it is so large that the named shells are a poor description. Most metals' empty p shells aren't projected on, so their neighbours' counts and shares take in part of that weight."]}, "run_times": {"this_property": ["Our DFT code, r²SCAN single point with density of states (4 atoms, 9×9×9 k-mesh, 4,352-point k-mesh for the density of states): 17 s on 4 vCPUs (AMD EPYC)."]}}